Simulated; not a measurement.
{"property": "capture of carriers at a defect's level", "host": "cubic BN", "formula": "BN", "space_group": "F-43m", "defect": "Cr on a site of B", "symbol": "Cr_B", "level": "(+1/0)", "series": ["Capture at the levels of Cr_B in cubic BN", "Capture at the (+1/0) level of Cr_B in cubic BN, alone and with a neighbouring defect", "Capture at the (+1/0) level of defects on a site of B in cubic BN", "Capture at the (+1/0) level of Cr on a cation's site, in several hosts"], "method": "Every value is calculated by DFT, and not measured, in our plane-wave PAW DFT code. Each is under its method's name: the screened hybrid HSE06; DD-r²SCAN, which is r²SCAN with a share of 1/ε∞ = 0.224 of unscreened exact exchange; the middle-range hybrid HISS; or plain r²SCAN, whose gap is too narrow. The cell has 216 sites, on r²SCAN's lattice, with one mean-value k-point and smooth cutoffs centred on 480 eV (HSE06 and HISS) and 510 eV (DD-r²SCAN and r²SCAN). Each charge's start came from a search of many sites, shapes and spins in r²SCAN and HSE06. HSE06 relaxed those starts. To find two states that a downhill path joins, one charge's structure is then given the other charge and relaxed. Each method relaxed both states at those spins, and followed each along the line through the minima, with closed shells kept unpolarised. Lower electronic states were searched for at both minima's structures, and not at the other points. The points take a looser SCF tolerance than the default, which moved a test's energy by under 0.2 meV. Where the carrier leaves its orbital on the defect, the difference of the two curves is extended as a straight line. Levels have Kumagai and Oba's correction (Phys. Rev. B 89, 195205), and count from that method's own band edges. The ions beyond the cell are added, as a second vibration that a point charge displaces, to the relaxation energies, Huang–Rhys factors, light, barriers and cross-sections. Cross-sections follow Alkauskas, Yan and Van de Walle (Phys. Rev. B 90, 075202), on each method's anharmonic curves. All take HSE06's electron–phonon coupling with the bands within 26 meV of the edge, uncorrected for the cell's charge, and a point charge's Sommerfeld factor at HSE06's harmonic mean mass. That analysis is by our own code. There is no spin–orbit coupling, dispersion term, vibrational entropy or narrowing of the gap by vibrations.", "lab_check": {"result": "This kind missed most of the marks that were set before it was compared with measurements. Only its levels passed. The figures are HSE06's, mostly for Si, Ge and GaN, and no gate oxide or silicon nitride was checked.", "levels": "Passed in HSE06 and DD-r²SCAN, and missed in the other two. 55 of 57 were found, and missed by 0.13 eV on average (10% of the gap), and by up to 0.67. DD-r²SCAN's missed by 0.13, HISS's by 0.18 and r²SCAN's by 0.28. Differences within a host missed by 0.14 eV, which is 90% of their mean size, though those over 0.2 eV had the right sign in 93% of pairs. The only three in oxides (Ga₂O₃ and ZnO) were all about 0.4 eV too shallow (34 to 71% of their depth). HSE06's gaps of GaN and AlN are 8% too narrow, and the other hybrids' 5 to 16% too wide. Oxides' gaps may be further off.", "relaxation_energies": "Missed. 20 were too large by 0.17 eV on average (53% of the measured mean), as an offset and not a factor, and the other hybrids' were larger still. In GaN about 0.07 eV of that comes from how the measured ones are defined. Changes within a host were good to 28%, and those over 0.1 eV had the right sign in 96% of pairs. Ten phonon energies were 37% too low, largely as they leave out the ions beyond the cell.", "light": "Missed. All 16 energies were too low, by 0.45 eV on average (17%; DD-r²SCAN's missed by 12% and HISS's by 11%) and by up to 1.3 in ZnO, though changes over 0.2 eV within a host all had the right sign. Ten widths in GaN were within 11% on average, but their order was unreliable.", "cross_sections": "Missed badly. 30 of 44 got a value. The 16 that release under three times their relaxation energy were off by a median factor of 10, and by up to 10⁵. The other 14 were off by a median factor of about 6,000, and by up to 10¹⁰ or more, nearly all too low, as were all 7 at attractive centres.", "barriers": "Missed. The cross-sections' own had a value for only 11, which missed by 0.02 eV on average, or as much as their size. Of the 16 classical barriers on the curves, 8 were under 0.1 eV, and the rest were 0.12 to 2.3 eV. So a high barrier or a small cross-section here doesn't show that the real capture is slow."}, "known_error": "A random sample, of 69 levels of 25 defects, was repeated in HSE06 in a cell about twice as large, at one k-point. In gaps over 2 eV the levels moved by 0.3% of the gap on average, the relaxation energies by 1.5% of their mean and the barriers by 5% of theirs. In narrower gaps those were 1.3%, 7% and 27%, the last mostly in a few cases. Cross-sections typically moved under twofold, but at worst by over 10⁵ (in Ge). By the later, fuller set of those repeats, about one in nine distances between the minima, and one in seven Huang–Rhys factors, moved by 10% or more. Searching 26 crossings in all coordinates changed their barriers by about 20% of their mean, and lowered 5 by over 0.1 eV. In a small cell, VASP's HSE06 repeated 172 sums of the two relaxation energies to 0.3% of their mean in the wider gaps, and to 0.5% in the narrower. In one more it ended in another electronic state, and was 55% higher. A barrier that rests on an extended curve is rough. Searching 47 defects again, with three times the random moves, found a state that was over 0.1 eV lower at 5 of their 154 stable charges (3%), all in oxides.", "definitions": "Q is the mass-weighted distance along the straight line from the higher charge's minimum (x = 0) to the lower's (x = 1). A charge's relaxation energy is its energy at the other's structure above its own minimum. Its phonon energy is from the cell's curvature along Q about that minimum, and its Huang–Rhys factor counts the phonons in its relaxation. A barrier on the curves is the least classical energy at which the two states meet, with the carrier at its band's edge. Tunnelling or a crossing off the line can make a real activation energy far lower, and a repulsive centre's field adds to it. Marcus's is (released − λ)²/4λ, for the mean relaxation energy λ, where the two are within twofold. A capture is inverted if it releases more than the final charge's relaxation energy. Light's energies are vertical ones, between the level and that band's edge. They're given where they lie in the gap and both charges keep the carrier on the defect, and don't show that it glows. A width is at half height, for a Gaussian. It takes one vibration along the line for all those in the cell, and so is narrower than they would give wherever soft and stiff ones both take part. A cross-section is for direct capture by many phonons alone, into one final structure, and is the coefficient over √(3kT/m), with the density-of-states mass. It leaves out capture through excited or hydrogen-like states, other vibrations, Auger capture and light, so a real one can be far larger. The carrier is taken to be in its band, though many oxides trap holes by themselves. A host's atom between the sites, with an empty site beside it, has sometimes just swung aside by about 1 Å, with its bonds whole. A small v is a vacancy.", "notes_with_values_in_HSE06_unless_they_name_another_method": ["Some of these results are doubtful; see the notes after them."], "band_gap_eV": {"HSE06": 5.79, "DD-r²SCAN": 6.68, "HISS": 6.65, "r²SCAN": 5.0}, "level_above_valence_band_eV": {"HSE06": 2.78, "DD-r²SCAN": 3.07, "HISS": 2.94, "r²SCAN": 2.52}, "distance_between_the_minima_u½Å": {"HSE06": 1.0, "DD-r²SCAN": 1.1, "HISS": 1.02, "r²SCAN": 1.04}, "longest_move_of_an_atom_Å": {"HSE06": 0.11, "DD-r²SCAN": 0.12, "HISS": 0.11, "r²SCAN": 0.11}, "part_of_each_relaxation_energy_from_ions_beyond_the_cell_eV": 0.15, "states": [{"charge": 1, "net_spin_μB": 2, "structure_in_HSE06": "One Cr lies on a 4-fold site of B, with 4 N at 1.76 to 1.77 Å.", "relaxation_energy_eV": {"HSE06": 0.64, "DD-r²SCAN": 0.7, "HISS": 0.7, "r²SCAN": 0.61}, "phonon_energy_meV": {"HSE06": 64, "DD-r²SCAN": 62, "HISS": 67, "r²SCAN": 59}, "Huang_Rhys_factor": {"HSE06": 8.6, "DD-r²SCAN": 9.9, "HISS": 9.2, "r²SCAN": 8.7}}, {"charge": 0, "net_spin_μB": 3, "structure_in_HSE06": "One Cr lies on a 4-fold site of B, with 4 N at 1.81 to 1.82 Å.", "relaxation_energy_eV": {"HSE06": 0.65, "DD-r²SCAN": 0.7, "HISS": 0.72, "r²SCAN": 0.6}, "phonon_energy_meV": {"HSE06": 66, "DD-r²SCAN": 64, "HISS": 69, "r²SCAN": 61}, "Huang_Rhys_factor": {"HSE06": 8.5, "DD-r²SCAN": 9.6, "HISS": 9.2, "r²SCAN": 8.3}}], "electron_capture": {"reaction": "Cr_B(+1) + e⁻ → Cr_B(0)", "centre": "attractive", "energy_released_eV": {"HSE06": 3.01, "DD-r²SCAN": 3.61, "HISS": 3.71, "r²SCAN": 2.47}, "barrier_rests_on_an_extended_curve_in": "HSE06, DD-r²SCAN, HISS and r²SCAN", "barrier_on_the_curves_eV": {"DD-r²SCAN": "over 2.5", "HISS": "over 2.5"}, "Marcus's_barrier_eV": {"HSE06": 2.17, "DD-r²SCAN": "over 2.5", "HISS": "over 2.5", "r²SCAN": 1.44}, "emitted_light_eV": {"HSE06": 2.36, "DD-r²SCAN": 2.91, "HISS": 2.99, "r²SCAN": 1.87}, "its_width_at_0_K_eV": {"DD-r²SCAN": 0.54, "r²SCAN": 0.5}, "absorbed_light_that_frees_the_carrier_eV": {"HSE06": 3.65, "DD-r²SCAN": 4.31, "HISS": 4.42, "r²SCAN": 3.08}, "doubts_on_the_cross_section": "In HSE06 the capture releases over three times its relaxation energy, where one vibration gives far too little, and other routes usually take over. An attractive centre often captures much faster through its hydrogen-like states.", "direct_multiphonon_cross_section_at_300_K_cm²": {"HSE06": 4.3e-23, "DD-r²SCAN": "under 1e-24", "HISS": "under 1e-24", "r²SCAN": 7.5e-21}, "in_HSE06": {"coupling_eV_per_u½Å": 0.087, "coupling_taken_at": "Cr_B(0)", "Sommerfeld_factor_at_300_K": 14.0, "coefficient_at_300_K_cm³_per_s": 7.8e-16, "cross_section_cm²": {"150 K": 4e-23, "450 K": 1e-22}, "its_activation_energy_near_300_K_eV": 0.03}}, "hole_capture": {"reaction": "Cr_B(0) + h⁺ → Cr_B(+1)", "centre": "neutral", "energy_released_eV": {"HSE06": 2.78, "DD-r²SCAN": 3.07, "HISS": 2.94, "r²SCAN": 2.52}, "Marcus's_barrier_eV": {"HSE06": 1.76, "DD-r²SCAN": 2.0, "HISS": 1.74, "r²SCAN": 1.52}, "emitted_light_eV": {"HSE06": 2.14, "DD-r²SCAN": 2.37, "HISS": 2.24, "r²SCAN": 1.91}, "its_width_at_0_K_eV": {"HSE06": 0.55, "DD-r²SCAN": 0.57, "HISS": 0.58, "r²SCAN": 0.53}, "absorbed_light_that_frees_the_carrier_eV": {"HSE06": 3.43, "DD-r²SCAN": 3.77, "HISS": 3.66, "r²SCAN": 3.12}, "doubts_on_the_cross_section": "In HSE06 the capture releases over three times its relaxation energy, where one vibration gives far too little, and other routes usually take over.", "direct_multiphonon_cross_section_at_300_K_cm²": {"HSE06": 5e-24, "DD-r²SCAN": "under 1e-24", "HISS": 2.6e-24, "r²SCAN": 6.3e-23}, "in_HSE06": {"coupling_eV_per_u½Å": 0.049, "coupling_taken_at": "Cr_B(0)", "Sommerfeld_factor_at_300_K": 1.0, "coefficient_at_300_K_cm³_per_s": 5.8e-17, "cross_section_cm²": {"150 K": 3.7e-24, "450 K": 1.2e-23}, "its_activation_energy_near_300_K_eV": 0.04}}, "agreement_between_methods": {"the_level_lies": {"in the gap's lower half": "HSE06, DD-r²SCAN and HISS", "in the gap's upper half": "r²SCAN"}, "the_lower_barrier_on_the_curves_is": {"neither, within 0.05 eV or both too high": "HSE06 and r²SCAN", "the hole's": "DD-r²SCAN and HISS"}, "the_electron's_capture_is": {"inverted": "HSE06, DD-r²SCAN, HISS and r²SCAN"}, "the_hole's_capture_is": {"inverted": "HSE06, DD-r²SCAN, HISS and r²SCAN"}, "range_of_λ_among_the_hybrids_as_percent_of_its_mean": 10}, "atoms_in_HSE06": {"orbital_that_takes_the_carrier": "By Löwdin's projections at x = 0.5 and one k-point, which can make like atoms differ, it has 55% on Cr1 (mostly d), 15% on N4 (mostly p) and 12% on N3 (mostly p), and 1% on the half of the atoms that is furthest from the defect.", "bonds_and_near_distances_that_change_most_Å_from_+1_to_0": ["B1–N3 1.557 → 1.494", "N4–B2 1.556 → 1.494", "N1–Cr1 1.764 → 1.818", "N2–Cr1 1.765 → 1.818", "N4–Cr1 1.766 → 1.810", "N3–Cr1 1.765 → 1.807"], "columns": "atom | place at x = 0, in Å from the defect's middle | move to x = 1, in Å | moments at x = 0 and 1, in μB | Bader charges likewise", "nearest_atoms": ["Cr1 | 0.00 0.00 0.00 | -0.09 -0.01 0.00 | 1.85 2.51 | 1.75 1.59", "N2 | 1.02 -1.02 -1.02 | 0.00 0.00 0.00 | 0.01 0.03 | -1.96 -2.07", "N3 | -1.02 1.02 -1.02 | -0.01 0.07 -0.07 | 0.01 0.06 | -1.96 -2.13", "N4 | -1.02 -1.02 1.02 | -0.02 -0.08 0.08 | 0.01 0.07 | -1.96 -2.14", "B1 | 0.00 1.85 -1.85 | -0.01 0.01 -0.01 | 0.01 0.02 | 2.24 2.25", "B2 | 0.00 -1.85 1.85 | -0.01 -0.01 0.01 | 0.01 0.02 | 2.24 2.25"]}, "curves_in_HSE06": {"columns": "x | Q in u½Å | the cell's energy in eV above its own minimum, of Cr_B(+1) | of Cr_B(0). Brackets mark a point that the curve leaves out, as one charge's electrons are changing their state there or before it, and a dash one that wasn't obtained.", "points": ["-2.32 | -2.32 | 2.603 | –", "-1.70 | -1.70 | 1.401 | –", "-1.11 | -1.11 | 0.599 | –", "-0.54 | -0.53 | 0.139 | (0.994)", "0.00 | 0.00 | 0.000 | (0.499)", "0.25 | 0.25 | 0.030 | 0.284", "0.50 | 0.50 | 0.122 | 0.127", "0.75 | 0.75 | 0.275 | 0.032", "1.00 | 1.00 | 0.490 | 0.000", "1.52 | 1.52 | 1.143 | 0.143", "2.07 | 2.07 | 2.113 | 0.604", "2.62 | 2.62 | 3.390 | 1.403", "3.20 | 3.19 | 5.023 | 2.602"]}, "host_crystal": {"primitive_cell_Å": ["1.8049 -1.8049 0.0000", "-1.8049 0.0000 -1.8049", "1.8049 1.8049 0.0000"], "supercell_matrix": [[-3, 0, 3], [-3, 0, -3], [-3, -6, -3]], "nearest_image_Å": 10.8, "means_over_directions_in_r²SCAN": {"optical_permittivity": 4.46, "static_permittivity": 6.93, "mean_longitudinal_optical_phonon_meV": 161}, "masses_of_one_band_and_valley_in_HSE06": {"electron": {"density_of_states": 0.41, "harmonic_mean": 0.37}, "hole": {"density_of_states": 1.0, "harmonic_mean": 0.49}}}, "notes_on_the_results": {"notes_with_values_in_HSE06_unless_they_name_another_method": ["In HSE06 and HISS the carrier changes its orbital on the defect between the minima. The curves keep to one orbital, so barriers beyond that change are less sure."]}, "run_times": ["HSE06 relaxation and search for lower electronic states in our DFT code, 3 runs (216 atoms): 19 to 37 s each on one H100.", "HSE06 in our DFT code: both charges' relaxations, the points of both curves, and the searches for lower electronic states (216 atoms): 292 s on one H100.", "HSE06 relaxation of the perfect supercell, and band edges in the primitive cell, in our DFT code (216 atoms): 10 s on one H100.", "HSE06 electron–phonon couplings with the band edges in our DFT code (216 atoms): 105 s on one H100.", "DD-r²SCAN in our DFT code: both charges' relaxations, the points of both curves, and the searches for lower electronic states (216 atoms): 254 s on one H100.", "DD-r²SCAN relaxation of the perfect supercell, and band edges in the primitive cell, in our DFT code (216 atoms): 12 s on one H100.", "HISS in our DFT code: both charges' relaxations, the points of both curves, and the searches for lower electronic states (216 atoms): 295 s on one H100.", "HISS relaxation of the perfect supercell, and band edges in the primitive cell, in our DFT code (216 atoms): 22 s on one H100.", "r²SCAN in our DFT code: both charges' relaxations, the points of both curves, and the searches for lower electronic states (216 atoms): 767 s on 32 vCPUs (Intel Xeon 6975P-C).", "r²SCAN relaxation of the perfect supercell, and band edges in the primitive cell, in our DFT code (216 atoms): 12 s on 32 vCPUs (AMD EPYC 9755)."]}